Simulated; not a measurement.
{"formula": "Hf2Ag3In2", "space_group": "C2/m", "property": "Bader charges", "method": {"name": "r²SCAN, with Bader's analysis of the density", "program": "our DFT code", "known_error": "In our tests on over 100 crystals, our DFT code's and VASP's mean charges of an element differed by 0.01 e in the median, and by about 0.3 e at most, in perchlorates, where our DFT code's match a calculation with all the electrons."}, "notes": ["Sites are numbered by element in the order of the structure's list, and are given only where an element's atoms differ by 0.05 e or more.", "A Bader charge is not an oxidation state: in a salt it's usually smaller, and in an alloy it also counts how the atoms share the space.", "Our own script averages the atoms' charges, and gives any maximum of the density on a bond between two like atoms of a non-metal or metalloid to those atoms.", "Electrons between the atoms, as in an electride, count as an atom's unless the density has a maximum there.", "The values leave out spin–orbit coupling."], "structure": {"cell": {"a": 10.806, "b": 3.262, "c": 7.886, "beta": 96.78}, "sites": [["Hf", "4i", 0.1371, 0, 0.4261], ["Ag", "2a", 0, 0, 0], ["Ag", "4i", 0.2983, 0, 0.8673], ["In", "4i", 0.4074, 0, 0.2602]], "relaxed_in": "r²SCAN", "starting_structure": "a calculated one from the Alexandria database"}, "values": {"mean_charges_e": {"Hf": 0.79, "Ag": -0.37, "In": -0.24}, "charges_of_unlike_sites_e": {"Ag1": -0.23, "Ag2": -0.44}, "mean_basin_volumes_Å3": {"Hf": 18.8, "Ag": 19.2, "In": 21.5}}, "ground_state": {"method": "r²SCAN", "program": "our DFT code", "energy_above_hull_meV_per_atom": 71, "magnetic_order": "none"}, "run_times": {"this_property": ["Our DFT code, r²SCAN single point with Bader charges (7 atoms, 750 k-points): 17 s on 16 vCPUs (AMD EPYC)."]}}